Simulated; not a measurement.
{"material": "amorphous SiO₂/largely crystalline HfO₂ with an oxide layer of 75% Ba and 25% Pb", "family": "dipole layers between amorphous silica and largely crystalline hafnia", "design": {"dopant": "Pb", "codopant": "Ba", "share": 75}, "added_cations_1e14_per_cm2": {"Ba": 5.44, "Pb": 1.81}, "method": "Learned potentials made this structure. NEP89 quenched the two films, and PET-MAD relaxed them, and then, with every mass set to 25 u, melted the middle of the stack at 5000 K, held it at 3200 K for 4.5 ps, cooled it to 1400 K in 9 ps and then to 100 K, and relaxed it. r²SCAN at 500 eV (PAW, Γ point, dipole correction) then relaxed it for up to 12 steps, towards 0.12 eV/Å. Atoms tagged 0 stayed where the potentials put them, and those tagged 2 moved as one body. The undoped stacks' and crystalline oxides' values were calculated beforehand in the DFT code, with the same PAW files. A threshold shift is the vacuum step of a blank, which is the same stack with a layer of HfO₂, less this stack's.", "check_against_measurements": "This method missed its check: for six elements, differences between mean shifts were 0.32 V off, where 0.25 was allowed and predicting no change gives 0.44. That supports a large change's direction, and not its size. The other quantities are unchecked. No measured shift was compared for Ba. No measured shift was compared for Pb.", "limits": "There is no silicon channel, gate metal or fixed charge, and the layer was put at the interface by hand. The potentials have no explicit long-range electrostatics. PET-MAD's energies favour large dipoles more than r²SCAN's do, so it probably exaggerates differences between layers. The slab's free faces can set its gap. The melt's height is fixed by an assumed volume for each oxide, which the added thickness mostly repeats.", "note": "This is one small glass. Its step scatters from glass to glass by 0.6 to 1.2 V, depending on the layer, so only the mean of many is a prediction. A state's shares are as the DFT code divides it among the atoms, and another division would give other shares.", "zero_of_the_shifts": "The blank only adds HfO₂ to HfO₂, which should shift nothing, yet its vacuum step lies 0.26 ± 0.05 V from that of the stack with no layer, for an unknown cause. So the zero of these shifts is unsure by about that much, and those from the blank were mostly more negative than the measured ones.", "threshold_shift_of_all_cells_V": {"mean": -1.368, "standard_error": 0.085, "cells": 128, "mean_from_the_stack_with_no_layer": -1.103}, "r2SCAN": {"vacuum_step_hafnia_less_silica_eV": 1.106, "slab_gap_eV": 2.97, "highest_filled_state_shares": {"O": 0.93, "Si": 0.0, "Hf": 0.04, "Ba": 0.01, "Pb": 0.02}, "lowest_empty_state_shares": {"O": 0.69, "Si": 0.28, "Hf": 0.0, "Ba": 0.02, "Pb": 0.01}, "threshold_shift_V": -1.653, "largest_force_left_eV_per_angstrom": 0.392, "dopants": {"Ba": {"effective_coordination_number": 5.3, "oxygen_bond_angstrom": 2.654, "share_of_its_oxygens_on_Si": 0.29, "share_of_its_oxygens_on_Hf": 0.79}, "Pb": {"effective_coordination_number": 3.33, "oxygen_bond_angstrom": 2.25, "share_of_its_oxygens_on_Si": 0.43, "share_of_its_oxygens_on_Hf": 0.57}}, "Si_O_Si_bridges": 44, "oxygens_on_one_Si": 8, "O_O_bonds": 0}, "structure_from_the_learned_potentials": {"cell_angstrom": [10.5, 10.5, 30.0], "elements": "O O Si Si O O O O O Si O O O Si Si Si O O Si O Si O O Si O Si O Si O O O O O O O Si Si O Si O Si Si Si O O O Si Si O Si O O O O Si O O Si O O O O O O Si O O O O O Si O Hf O O O O Hf Hf Hf O O O O O Hf O Hf O Hf O O O O Hf Hf O O Hf O O O Hf Hf Hf O O O O Hf O O Hf O O Hf Hf O O O O O O O O Hf O Hf O O O O Hf O O O Hf Hf O Hf O O Hf O Ba O Ba O O Ba Pb Ba O Ba Ba O O O Pb O", "tags": "0101110001010011111010110011101101100000001000010100000110111011010100112212122211112121211122221212111212221122211211221221111211121221222112121111111111111111", "positions_angstrom": [[4.548, 9.423, 6.359], [9.875, 3.478, 9.437], [1.286, 8.733, 8.968], [0.647, 2.533, 9.822], [3.433, 1.538, 10.927], [2.011, 3.415, 10.009], [8.358, 1.677, 8.529], [8.595, 7.397, 7.822], [8.01, 4.345, 7.634], [5.167, 7.117, 9.924], [7.079, 8.586, 5.869], [0.325, 1.463, 11.026], [4.397, 6.359, 8.746], [4.321, 5.8, 7.249], [5.792, 10.03, 10.757], [3.503, 0.709, 12.3], [8.95, 8.673, 9.939], [9.905, 1.705, 14.624], [0.059, 3.209, 14.473], [0.946, 1.65, 8.511], [9.408, 7.296, 9.184], [2.76, 8.645, 8.28], [6.092, 0.906, 9.893], [5.167, 4.83, 11.64], [8.089, 6.135, 5.643], [7.242, 4.876, 6.29], [7.222, 9.836, 11.572], [3.51, 2.757, 9.888], [4.67, 10.104, 11.93], [6.336, 0.711, 5.387], [5.229, 8.738, 9.927], [4.662, 6.367, 11.304], [6.229, 2.314, 7.426], [8.108, 7.437, 12.039], [4.778, 4.264, 13.09], [0.662, 1.818, 6.9], [0.393, 9.435, 6.293], [3.767, 2.085, 8.361], [6.037, 2.273, 5.829], [2.039, 2.406, 6.324], [8.977, 3.139, 8.098], [6.831, 1.205, 8.427], [0.721, 10.464, 11.531], [0.237, 0.528, 5.994], [6.647, 10.227, 7.806], [4.456, 2.57, 5.688], [3.451, 2.866, 6.943], [8.57, 8.944, 11.464], [1.895, 8.942, 5.851], [5.021, 4.722, 14.696], [9.952, 2.892, 6.815], [6.951, 3.549, 5.317], [3.434, 4.455, 7.226], [9.718, 8.455, 5.7], [8.378, 7.651, 6.235], [4.64, 3.826, 10.451], [6.531, 4.211, 15.099], [3.227, 8.516, 6.706], [9.854, 9.716, 12.14], [9.406, 4.145, 13.829], [2.001, 0.027, 12.561], [3.613, 6.975, 6.379], [6.871, 4.996, 11.687], [6.728, 6.743, 9.801], [6.135, 9.835, 6.308], [9.064, 5.996, 10.122], [0.512, 7.299, 9.144], [4.904, 6.294, 14.776], [0.296, 9.447, 7.906], [5.799, 5.492, 6.683], [7.703, 6.204, 10.954], [1.322, 9.536, 10.348], [1.492, 0.102, 23.153], [5.326, 8.856, 22.674], [0.428, 3.674, 16.06], [0.123, 0.106, 24.626], [3.277, 8.471, 19.818], [9.329, 1.852, 24.253], [1.491, 7.102, 23.152], [9.329, 8.85, 24.256], [5.987, 8.992, 15.793], [9.355, 3.534, 21.104], [4.969, 1.996, 18.21], [8.933, 5.45, 19.314], [5.372, 7.105, 24.632], [5.821, 10.4, 17.085], [8.183, 0.102, 24.682], [5.186, 5.168, 20.45], [2.604, 1.852, 22.87], [0.088, 5.202, 20.535], [1.361, 0.073, 21.052], [7.218, 1.751, 19.328], [0.124, 7.105, 24.627], [8.183, 3.602, 24.68], [4.076, 8.851, 24.257], [6.74, 7.102, 23.158], [1.417, 3.702, 20.97], [0.076, 5.358, 22.669], [5.364, 1.903, 20.366], [7.852, 1.852, 22.87], [7.868, 10.209, 17.578], [6.491, 0.001, 21.098], [9.908, 4.74, 17.426], [1.491, 3.602, 23.152], [5.018, 8.896, 20.614], [8.183, 7.101, 24.683], [5.372, 0.104, 24.631], [7.852, 5.353, 22.869], [1.004, 9.157, 18.666], [8.068, 3.579, 19.568], [7.854, 8.851, 22.87], [5.372, 3.604, 24.632], [4.076, 5.352, 24.258], [0.869, 7.085, 20.966], [4.084, 0.342, 20.364], [4.076, 1.851, 24.259], [6.163, 3.192, 17.006], [6.043, 7.097, 20.872], [0.077, 8.856, 22.67], [5.326, 5.357, 22.675], [3.836, 5.865, 19.252], [0.123, 3.603, 24.625], [2.931, 3.603, 24.68], [9.583, 0.434, 20.075], [4.138, 3.436, 20.511], [0.337, 1.984, 20.492], [0.94, 5.47, 18.613], [6.741, 0.101, 23.159], [10.047, 3.016, 18.828], [6.622, 3.628, 21.072], [4.223, 3.841, 15.842], [2.931, 0.102, 24.681], [7.815, 10.23, 19.559], [0.076, 1.857, 22.668], [2.605, 8.852, 22.866], [6.234, 4.581, 18.726], [9.328, 5.352, 24.254], [6.74, 3.602, 23.158], [5.325, 1.857, 22.674], [2.681, 10.333, 18.981], [8.129, 3.575, 17.308], [2.93, 7.102, 24.68], [0.121, 8.952, 20.464], [2.604, 5.352, 22.868], [2.802, 3.656, 18.348], [6.4, 1.514, 15.967], [10.013, 1.017, 17.098], [8.768, 8.474, 19.912], [5.959, 9.253, 18.888], [8.077, 6.182, 14.467], [2.492, 7.174, 18.123], [7.326, 7.131, 18.112], [3.715, 10.083, 17.252], [7.598, 2.117, 13.733], [3.953, 8.556, 14.737], [1.529, 3.138, 13.771], [4.05, 1.324, 13.648], [9.24, 6.326, 16.558], [2.735, 2.075, 15.23], [1.606, 1.494, 18.861]]}, "structure_after_r2SCAN": {"cell_angstrom": [10.5, 10.5, 30.0], "elements": "O O Si Si O O O O O Si O O O Si Si Si O O Si O Si O O Si O Si O Si O O O O O O O Si Si O Si O Si Si Si O O O Si Si O Si O O O O Si O O Si O O O O O O Si O O O O O Si O Hf O O O O Hf Hf Hf O O O O O Hf O Hf O Hf O O O O Hf Hf O O Hf O O O Hf Hf Hf O O O O Hf O O Hf O O Hf Hf O O O O O O O O Hf O Hf O O O O Hf O O O Hf Hf O Hf O O Hf O Ba O Ba O O Ba Pb Ba O Ba Ba O O O Pb O", "tags": "0101110001010011111010110011101101100000001000010100000110111011010100112212122211112121211122221212111212221122211211221221111211121221222112121111111111111111", "positions_angstrom": [[4.548, 9.423, 6.359], [9.87, 3.48, 9.425], [1.286, 8.733, 8.968], [0.637, 2.537, 9.829], [3.338, 1.44, 10.787], [1.988, 3.441, 9.983], [8.358, 1.677, 8.529], [8.595, 7.397, 7.822], [8.01, 4.345, 7.634], [5.102, 7.195, 9.943], [7.079, 8.586, 5.869], [0.328, 1.45, 11.004], [4.397, 6.359, 8.746], [4.321, 5.8, 7.249], [5.753, 10.091, 10.811], [3.448, 0.832, 12.282], [8.974, 8.675, 9.954], [9.321, 2.282, 14.584], [-0.532, 3.775, 14.332], [0.946, 1.65, 8.511], [9.398, 7.293, 9.207], [2.76, 8.645, 8.28], [6.081, 0.929, 9.882], [5.054, 4.904, 11.622], [8.089, 6.135, 5.643], [7.242, 4.876, 6.29], [7.201, 9.81, 11.532], [3.469, 2.753, 9.88], [4.738, 10.324, 12.062], [6.336, 0.711, 5.387], [5.068, 8.825, 10.01], [4.536, 6.417, 11.263], [6.229, 2.314, 7.426], [8.12, 7.452, 12.076], [4.693, 4.431, 13.095], [0.662, 1.818, 6.9], [0.393, 9.435, 6.293], [3.767, 2.085, 8.361], [6.037, 2.273, 5.829], [2.039, 2.406, 6.324], [8.977, 3.139, 8.098], [6.831, 1.205, 8.427], [0.716, 10.458, 11.523], [0.237, 0.528, 5.994], [6.647, 10.227, 7.806], [4.456, 2.57, 5.688], [3.451, 2.866, 6.943], [8.567, 8.95, 11.478], [1.895, 8.942, 5.851], [4.45, 5.046, 14.689], [9.952, 2.892, 6.815], [6.951, 3.549, 5.317], [3.434, 4.455, 7.226], [9.718, 8.455, 5.7], [8.378, 7.651, 6.235], [4.581, 3.808, 10.48], [5.849, 4.627, 15.475], [3.227, 8.516, 6.706], [9.862, 9.715, 12.139], [8.768, 4.72, 13.787], [1.993, 0.033, 12.558], [3.613, 6.975, 6.379], [6.742, 5.038, 11.61], [6.686, 6.916, 9.889], [6.135, 9.835, 6.308], [8.983, 5.998, 10.113], [0.512, 7.299, 9.144], [4.422, 6.634, 14.536], [0.296, 9.447, 7.906], [5.799, 5.492, 6.683], [7.658, 6.243, 11.004], [1.33, 9.53, 10.343], [1.291, 0.631, 23.122], [5.126, 9.385, 22.642], [0.021, 4.242, 15.87], [-0.077, 0.635, 24.594], [3.059, 9.005, 19.797], [9.128, 2.38, 24.222], [1.29, 7.631, 23.12], [9.128, 9.379, 24.224], [5.733, 9.22, 15.732], [9.171, 4.041, 21.099], [4.564, 2.536, 18.291], [8.707, 5.957, 19.313], [5.171, 7.634, 24.6], [5.623, 10.678, 16.969], [7.983, 0.63, 24.65], [4.941, 5.669, 20.455], [2.403, 2.381, 22.838], [-0.095, 5.718, 20.495], [1.125, 0.61, 21.005], [6.902, 2.341, 19.065], [-0.076, 7.634, 24.595], [7.983, 4.131, 24.649], [3.875, 9.38, 24.226], [6.54, 7.631, 23.127], [1.227, 4.24, 20.927], [-0.124, 5.887, 22.637], [5.092, 2.427, 20.362], [7.651, 2.381, 22.838], [7.665, 10.598, 17.5], [6.302, 0.57, 21.033], [9.655, 5.297, 17.352], [1.291, 4.131, 23.121], [4.799, 9.424, 20.604], [7.982, 7.63, 24.651], [5.171, 0.633, 24.599], [7.652, 5.882, 22.837], [0.813, 9.699, 18.632], [7.905, 4.1, 19.594], [7.654, 9.38, 22.838], [5.172, 4.133, 24.601], [3.875, 5.88, 24.227], [0.654, 7.623, 20.898], [3.845, 0.844, 20.383], [3.876, 2.38, 24.227], [6.039, 3.496, 17.261], [5.821, 7.62, 20.825], [-0.124, 9.385, 22.638], [5.125, 5.886, 22.643], [3.597, 6.384, 19.26], [-0.077, 4.132, 24.593], [2.73, 4.132, 24.649], [9.337, 1.063, 19.939], [3.896, 3.964, 20.546], [0.17, 2.504, 20.459], [0.692, 6.058, 18.534], [6.54, 0.63, 23.127], [9.935, 3.635, 18.811], [6.42, 4.113, 21.038], [3.263, 4.284, 15.459], [2.731, 0.631, 24.649], [7.6, 10.774, 19.48], [-0.124, 2.386, 22.636], [2.404, 9.381, 22.834], [6.006, 5.079, 18.741], [9.127, 5.881, 24.223], [6.539, 4.131, 23.127], [5.124, 2.386, 22.643], [2.51, 10.87, 18.926], [7.971, 4.048, 17.318], [2.73, 7.631, 24.648], [-0.077, 9.487, 20.437], [2.403, 5.881, 22.836], [2.545, 4.192, 18.274], [6.079, 1.896, 16.018], [9.739, 1.606, 17.049], [8.55, 9.057, 19.915], [5.728, 9.77, 18.858], [7.3, 6.764, 14.656], [2.268, 7.695, 18.141], [7.083, 7.599, 18.257], [3.528, 10.502, 17.186], [6.996, 2.663, 13.781], [3.454, 8.867, 14.933], [0.85, 3.62, 13.468], [3.767, 1.75, 13.505], [8.842, 6.832, 16.513], [2.091, 2.512, 14.884], [1.404, 2.001, 18.797]]}, "run_times": ["melt and quench of 2 cells with the learned potential PET-MAD, 64 runs (160 atoms): 2,989 to 5,808 s each on 4 vCPUs (AMD EPYC, Intel Xeon).", "r²SCAN relaxation, 128 runs (160 atoms): 133 to 1,210 s each on 16 vCPUs (AMD EPYC, Intel Xeon).", "HSE06 single point, 4 runs (160 atoms): 426 to 1,100 s each on 16 vCPUs (AMD EPYC, Intel Xeon)."]}